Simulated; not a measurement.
{"step": "cyclo[C(O)CHCHCHCHCHCHCH]* + O* → cyclo[C(O)CCHCHCHCHCHCH]* + OH*", "face": "Cu(111)", "about": "Part of a network of reactions for the thermal atomic layer deposition of Cu on itself. The slab was cut from the crystal at rev-vdW-DF2's lattice (a = 3.608 Å), and is 6.2 Å thick, with its lowest 50% of atoms held. In rev-vdW-DF2's tests of this slab with Cl, CO and an adatom, a finer k-mesh than the energies' moved an energy of adsorption by up to 0.02 eV (1.4%), a wider cell (where the site was the same) by 0.03 eV (2.2%), and more held layers by 0.04 eV (3.0%), where the percentages are of those energies' mean size.", "method": "Plane-wave PAW DFT in our DFT code. rev-vdW-DF2 made the structures and vibrations, from starts that learned potentials proposed, and r²SCAN+rVV10, optB88-vdW and RPBE are single points on those structures. optB88-vdW is close kin to rev-vdW-DF2, so their agreement shows little, and RPBE has no dispersion, so it binds large fragments too weakly. A star marks what is adsorbed. Each fragment is alone in its cell on a clean face, where a film that grows is crowded and rough. Energies are electronic, with no zero-point energy unless they say so. The slab is Cu100, with its lowest 50 atoms held, in a cell of 1.41 nm² by 22.5 Å, with a dipole correction. Its k-mesh is 2×2 shifted for structures and 3×3 shifted for energies, which are extrapolated from a Gaussian smearing of 0.2 eV. Each energy had a search for lower electronic states. rev-vdW-DF2's also tested for a magnet, and the other methods have spin only where it found one. Wavenumbers are with the slab held still, so by the reduced mass the stretch of a bond to one of its atoms is too low, by up to about half where that atom is much the lighter. Reactants and products are each at their lowest found, and apart, from runs that aren't among those timed here. Atoms count as bonded within 1.22 times the sum of their covalent radii plus 0.1 Å, and hollows of different stacking aren't told apart.", "search": "The learned potential PET-MAD began 18 scans and 40 guesses with the bonds half made, and refined the lowest, which it also tried at 24 other places. Another learned potential climbed from 32 copies of the lowest tops. DFT tried 3 of the lowest paths, and a lower one may exist. Moves between sites and conformers are taken to be faster than the step. One calculator jumped between all these structures, which is the likely cause of any warning on its trajectory's energy.", "known_errors": ["Against 15 barriers of small molecules on Ru, Rh, Ir and NiAl, derived from measurements (three are those of functionals that match molecular beams, one of them RPBE), the mean absolute error was 0.41 eV (46% of the mean size) in rev-vdW-DF2, 0.50 (55%) in r²SCAN+rVV10, 0.35 (39%) in optB88-vdW and 0.16 (18%) in RPBE. On average rev-vdW-DF2 put the 7 from the gas 0.56 eV (77%) too low, the 5 splittings on the surface 0.29 eV (31%) too low and the 3 recombinations 0.28 eV (22%) too high. In rev-vdW-DF2, 29 differences between them of over 0.2 eV (0.87 on average) were 58% off, and 86% had the right sign. So rev-vdW-DF2 missed our pass mark (0.2 eV and 25%, with differences under 50% off and 85% right in sign). RPBE met it. Trends between faces are barely tested. No measured case had a halogen, a precursor or a large ligand, or was on Mo or a silicide.", "A random 162 steps were searched again on PET-MAD alone, about three times as hard and from another seed. In rev-vdW-DF2 its top was over 0.1 eV lower (about 14% of a typical barrier) in 24, and that much higher in 11. Only 10 of the lower ones were converged saddles that lead to the products, and those were at most 0.5 eV lower.", "As a test of the program alone, VASP made r²SCAN+rVV10 single points on the same structures for 1099 steps of smaller fragments without spin. Its barriers differed from our DFT code's by a mean 0.004 eV (0.6% of their mean size), and by at most 0.03."], "outcome": "The top is a saddle that was converged on DFT's forces, with a negative curvature along its mode. DFT relaxations from its two sides gave the structures before and after it. Those could stop at 0.05 eV/Å, so either may be a shelf and no true minimum.", "top_above_the_reactants_eV": {"rev-vdW-DF2": 1.12, "r²SCAN+rVV10": 1.31, "optB88-vdW": 1.13, "RPBE": 1.02, "range": "0.29 eV, 25% of their mean size (0.19 eV without RPBE)"}, "reaction_energy_eV": {"rev-vdW-DF2": 0.24, "r²SCAN+rVV10": 0.31, "optB88-vdW": 0.22, "RPBE": 0.13, "range": "0.18 eV, 80% of their mean size (0.09 eV without RPBE)", "signs": "agree"}, "rates": {"about": "By transition-state theory, at kT/h over the highest in free energy of the top and the two sides, with no tunnelling, diffusion or count of equivalent paths. Where two fragments meet, a constant is per site, and is to be multiplied by both coverages. The adsorbate's atoms vibrate harmonically on a rigid slab, with imaginary modes and those under 50 cm⁻¹ raised to that, which understates the entropy of what is loosely bound.", "°C": [200, 300, 400], "forward": {"rev-vdW-DF2_zero_point_change_to_the_top_eV": -0.16, "rev-vdW-DF2_prefactor_over_the_top_at_300_°C_per_s": "1.6e+13", "log10_rate_constant_per_s": {"rev-vdW-DF2": [2.9, 4.8, 6.1], "r²SCAN+rVV10": [0.9, 3.1, 4.6], "optB88-vdW": [2.8, 4.7, 6.0], "RPBE": [4.0, 5.6, 6.8], "range": [3.1, 2.5, 2.2], "range_without_RPBE": [2.0, 1.7, 1.5]}}, "backward": {"rev-vdW-DF2_zero_point_change_to_the_top_eV": -0.11, "rev-vdW-DF2_prefactor_over_the_top_at_300_°C_per_s": "4.9e+12", "log10_rate_constant_per_s": {"rev-vdW-DF2": [4.6, 6.0, 7.0], "r²SCAN+rVV10": [3.3, 4.9, 6.1], "optB88-vdW": [4.3, 5.8, 6.8], "RPBE": [4.5, 5.9, 6.9], "range": [1.3, 1.1, 0.9], "range_without_RPBE": [1.3, 1.1, 0.9]}}}, "in_rev-vdW-DF2": {"apart": {"cyclo[C(O)CHCHCHCHCHCHCH]*": "O to 2 Cu; C to 1 Cu (×8)", "O*": "O to 3 Cu", "OH*": "O to 3 Cu", "cyclo[C(O)CCHCHCHCHCHCH]*": "O to 2 Cu; C to 1 Cu (×5); C to 2 Cu"}, "along_the_path": {"before": {"eV_against_the_top_on_the_structures_mesh": -1.08, "parting_C15–H16_Å": 1.1, "forming_H16–O17_Å": 2.31, "bonded": "O to 2 Cu; C to 1 Cu (×8); O to 3 Cu"}, "top": {"eV_against_the_top_on_the_structures_mesh": 0.0, "parting_C15–H16_Å": 1.44, "forming_H16–O17_Å": 1.26, "bonded": "O to 1 Cu; C to 1 Cu (×5); C to 2 Cu; O to 3 Cu"}, "after": {"eV_against_the_top_on_the_structures_mesh": -0.63, "parting_C15–H16_Å": 2.91, "forming_H16–O17_Å": 0.97, "bonded": "O to 2 Cu (×2); C to 1 Cu (×4); C to 2 Cu"}}, "at_the_top": {"bonds_to_the_slab_Å": {"O1–Cu(s)": [1.99], "C2–Cu(s)": [2.29], "C7–Cu(s)": [2.29], "C9–Cu(s)": [2.25], "C11–Cu(s)": [2.25], "C13–Cu(s)": [2.25], "C15–Cu(s)": [2.15, 2.28], "O17–Cu(s)": [1.92, 1.96, 2.19]}, "own_bonds_Å": {"O1–C2": 1.34, "C2–C3": 1.46, "C3–C5": 1.36, "C5–C7": 1.45, "C7–C9": 1.41, "C9–C11": 1.45, "C11–C13": 1.4, "C2–C15": 1.42, "C13–C15": 1.46, "H16–O17": 1.26}, "bader_charge_e": -1.61, "bader_charges_e": {"O1": -1.08, "C2": 0.56, "C3": -0.03, "C5": -0.01, "C7": -0.08, "C9": -0.1, "C11": -0.09, "C13": -0.08, "C15": -0.34, "O17": -1.02}, "work_function_eV": {"clean": 5.04, "with_it": 4.6}, "d_band_centre_of_the_bonded_atoms_when_clean_eV": -2.45, "largest_move_of_a_slab_atom_Å": 0.2, "wavenumbers_cm-1": "1511i 68 70 107 120 184 192 211 258 272 286 317 338 372 408 454 502 514 595 633 715 733 750 775 803 839 865 899 916 939 957 1100 1146 1173 1245 1267 1273 1301 1374 1378 1396 1428 1431 1474 1554 2985 3002 3026 3036 3043 3062", "structure_Å": "O1 0.00 0.00 1.65; C2 -0.01 1.27 2.07; C3 1.15 1.55 2.92; H4 1.50 0.65 3.44; C5 2.00 2.61 2.96; H6 2.92 2.43 3.52; C7 1.95 3.95 2.41; H8 2.90 4.49 2.52; C9 0.86 4.81 2.19; H10 1.13 5.87 2.23; C11 -0.57 4.60 2.32; H12 -1.10 5.50 2.65; C13 -1.36 3.46 2.21; H14 -2.41 3.62 2.51; C15 -1.11 2.10 1.74; H16 -2.39 1.44 1.71; O17 -3.54 1.09 1.37; Cu(s) -1.01 -0.37 -0.02; Cu(s) 0.28 2.04 -0.06; Cu(s) 1.61 4.21 0.16; Cu(s) -1.05 4.28 0.14; Cu(s) -2.20 2.01 -0.10; Cu(s) -3.56 -0.35 0.09; Cu(s) -4.82 1.98 0.17"}}, "notes": ["Whatever has over nine atoms other than H is in a wider cell than the rest. Each energy is taken against its own cell's clean slab."], "run_times": ["a search for a fragment's poses with the learned potential PET-MAD (116 atoms): 1,214 s on 16 vCPUs (AMD EPYC).", "a search for a step's saddles with the learned potential PET-MAD (117 atoms): 1,055 s on 16 vCPUs (AMD EPYC).", "rev-vdW-DF2 search for a saddle and its ends in our DFT code, with the learned potential PET-MAD choosing the steps, 2 runs (117 atoms): 1,772 to 1,784 s each on 16 vCPUs (Intel Xeon).", "rev-vdW-DF2 relaxation of a slab in our DFT code (100 atoms): 52 s on 16 vCPUs (AMD EPYC).", "rev-vdW-DF2 single point on a slab in our DFT code, with a search for lower electronic states, 3 runs (100 to 117 atoms): 53 to 898 s each on 16 vCPUs (AMD EPYC, Intel Xeon).", "r²SCAN+rVV10 single point on a slab in our DFT code, with a search for lower electronic states, 2 runs (100 to 117 atoms): 388 s each on 16 vCPUs (AMD EPYC, Intel Xeon).", "optB88-vdW single point on a slab in our DFT code, with a search for lower electronic states, 2 runs (100 to 117 atoms): 138 to 178 s each on 16 vCPUs (Intel Xeon).", "RPBE single point on a slab in our DFT code, with a search for lower electronic states, 2 runs (100 to 117 atoms): 48 to 105 s each on 16 vCPUs (AMD EPYC, Intel Xeon).", "searches for saddles and their ends with a learned potential, and not DFT (117 atoms): 13 s on one shared H100.", "rev-vdW-DF2 force constants of an adsorbate by finite differences in our DFT code, 3 runs (117 atoms): 2,200 to 4,695 s each on 16 vCPUs (Intel Xeon)."]}